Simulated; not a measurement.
{"formula": "Cu6Zn3Sn3Se4S8", "space_group": "Cm", "property": "point defect", "of": {"defect": "V on Sn's site", "site": ["Sn", "2a", 0.6662, 0, 0.8401]}, "method": {"name": "HSE06 supercell at one k-point, with the atoms held where r²SCAN left them after a search in PBEsol, and corrected for its size", "program": "VASP 6.6.1, with our DFT code for the band gap and the permittivities, our DFT code for the step to the valence-band top, and pydefect 0.10.1 for the correction", "known_error": "Twelve levels of V to Ni in five semiconductors, none an oxide or halide, lay 0.2 eV too near the valence band on average and up to 0.75. Any check of this hybrid's levels against measurement, here or in the notes, used r²SCAN's step from the supercell's highest filled level to the valence-band top. None was repeated with the hybrid's own step, which is used here. That step is calculated in our DFT code, and is taken to be the same in VASP."}, "notes": ["Charges from +1 to −1 were calculated, in a supercell of 96 atoms whose images lie 11.0 Å apart. There, at one mean-value k-point, away from Γ, VASP relaxed 18 defect structures with PBEsol, and then, with r²SCAN, the best at each charge that the defect held. A relaxation stops, often at its first step in the second functional, once it is predicted to gain under 4 meV more in the first or 8 meV in the second, and that gain is counted. One that runs out of steps may have up to 50 meV left. The size correction (after Kumagai and Oba) uses a static permittivity of 10.9 to 12.0 by axis, from our DFT code's perturbation theory with r²SCAN. That functional gives this crystal a direct gap of only 0.19 eV, so the permittivity is a rough one, from a coarse k-mesh that avoids the points of high symmetry. Of three sites it is on the one that is lowest at a charge of +1, by 0.01 and 0.09 eV in PBEsol. Its other charges were started only there, and on another site its levels may differ.", "Only the nearest neighbours are listed, so longer bonds may be left out.", "The remaining notes are on the crystal's structure and ground state.", "r²SCAN puts Cu's and Ag's filled d levels too high, so such a compound's gap is typically 0.6 to 1.1 eV too narrow, and can close."], "caution": "Some of these results are doubtful; see the notes after them.", "values": {"host_band_gap_eV": 0.93, "stable_charges": [0, -1], "transition_levels": [{"charges": "0/-1", "above_valence_band_eV": 0.19, "below_conduction_band_eV": 0.73}]}, "structure": {"cell": {"a": 7.799, "b": 7.742, "c": 17.033, "beta": 103.3}, "sites": [["Cu", "4b", 0, 0.2345, 0], ["Cu", "4b", 0.1628, 0.2498, 0.3289], ["Cu", "4b", 0.3354, 0.2361, 0.6698], ["Zn", "2a", 0.1785, 0, 0.8422], ["Zn", "2a", 0.507, 0, 0.5133], ["Zn", "2a", 0.8412, 0, 0.1723], ["Sn", "2a", 0.0023, 0, 0.5086], ["Sn", "2a", 0.3323, 0, 0.1702], ["Sn", "2a", 0.6662, 0, 0.8401], ["Se", "2a", 0.2189, 0, 0.4168], ["Se", "2a", 0.5495, 0, 0.0791], ["Se", "2a", 0.695, 0, 0.4161], ["Se", "2a", 0.8852, 0, 0.7499], ["S", "2a", 0.0335, 0, 0.084], ["S", "2a", 0.3686, 0, 0.7529], ["S", "4b", 0.0493, 0.2551, 0.5973], ["S", "4b", 0.2141, 0.2437, 0.9275], ["S", "4b", 0.3772, 0.2565, 0.2578]], "relaxed_in": "r²SCAN", "starting_structure": "a calculated one from the Materials Project"}, "ground_state": {"method": "r²SCAN", "program": "our DFT code", "energy_above_hull_meV_per_atom": 18, "magnetic_order": "none"}, "notes_on_the_results": {"notes": ["VASP then ran HSE06 on three of the defect's structures and on the perfect cell, with the atoms held. Those are the states that were stable in r²SCAN or might become so, with any other spin that lay lowest in PBEsol but that neither of the two could hold, and the hybrid hasn't tested any other charge. The valence-band top is the perfect cell's highest level, moved by HSE06's own step from its k-point to the true top, and the gap of 0.9 eV is HSE06's by our DFT code. These values leave out spin–orbit coupling, which hardly changes the ground state's gap. The step from the perfect cell's highest filled level to the valence-band top is 0.17 eV, by two HSE06 runs in our DFT code on r²SCAN's structures: the perfect supercell at its one k-point, and the crystal's own cell on a k-mesh. Having only one k-point shifts that level, usually downwards through the exact exchange, and counting the step from it cancels that error.", "As the Fermi level rises through the gap, the defect's charge goes from 0 to −1. (0/−1) lies 0.19 eV above the valence-band top and 0.73 eV below the conduction-band bottom. No positive state was found to be stable in the gap.", "Counting from the valence-band top, the study from r²SCAN's energies, in the same gap, has (+1/0) at 0.14 eV; (0/−1) at 0.76 eV.", "At a charge of 0, with one unpaired electron and 72% of the atoms' spin on one V, it has 3 S at 2.30 Å and 1 Se at 2.42 Å, where Sn had 3 S at 2.46 Å and 1 Se at 2.55 Å. At a charge of −1, with two unpaired electrons and 93% of the atoms' spin on one V, it has 3 S at 2.34 Å and 1 Se at 2.44 Å, where Sn had 3 S at 2.46 Å and 1 Se at 2.55 Å.", "Where V has a partly filled d or f shell, its levels are less sure, since its structures and spins come from semilocal functionals, and a hybrid too can misplace such a shell. Not every starting structure settled in the search for a distortion that traps an electron at a charge of +1, so a lower state at a charge of 0 may have been missed.", "The remaining notes are on the crystal's structure and ground state.", "The ground state's band edges weren't searched for again with spin–orbit coupling, so its gap with that may be too wide."]}, "run_times": {"this_property": ["Our DFT code, r²SCAN single point (24 atoms, 24 k-points): 33 s on 4 vCPUs (AMD EPYC).", "Our DFT code, HSE06 single point with band energies, 2 runs (24 atoms, 48 k-points): 6.8 min (bands at 1 k-point) and 8.6 min (bands at 5 k-points) on 32 vCPUs (AMD EPYC).", "Our DFT code, HSE06 single point (24 atoms, 48 k-points): 6.0 min on 32 vCPUs (AMD EPYC).", "Our DFT code, r²SCAN single point with band energies (24 atoms, 48 k-points, bands at 4 k-points): 16 s on 16 vCPUs (AMD EPYC).", "Our DFT code, r²SCAN DFPT permittivity and Born charges with their ground state (24 atoms, 18 k-points): 13 min on 16 vCPUs (AMD EPYC).", "Our DFT code, r²SCAN DFPT Γ-point phonons with their ground state (24 atoms, 18 k-points): 2.9 h on 16 vCPUs (AMD EPYC).", "pydefect, finite-size charge corrections, 25 runs: 2 to 4 s each on 4 vCPUs, summing to 64 s.", "Our DFT code, HSE06 single point of the perfect supercell for the step to the valence-band top (96 atoms, 1 k-point): 2.0 min on 16 vCPUs (Intel Xeon).", "Our DFT code, HSE06 single point with band edges for the step to the valence-band top (24 atoms, 50 k-points): 4.0 min on 16 vCPUs (Intel Xeon).", "Its runs, timed or not, include those on the perfect crystal, and the semilocal search for the defect's structures."]}}